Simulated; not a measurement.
{"series": "W on Ti in anatase TiO₂", "what_changes": "the dopant's concentration, and with it the shape of its ordered array", "about": "These values are gathered from the members' own records, and the series may have further members that aren't given here. A pair of members is compared in the methods that have both. The methods disagree on it if two put it in opposite orders, each by more than any stated margin, and it's otherwise too close to tell if one is within that margin. Signs are counted likewise. A percentage is null where the mean size is within the margin. Agreement between methods doesn't show that they're right.", "quantities": [{"quantity": "free electrons for each dopant, with holes negative", "methods_and_checks": ["Plane-wave PAW calculations in VASP 6.6.1 (our patched build) of ordered supercells with the undoped lattice, on r²SCAN's structures (with rVV10 in a layered host), with no spin–orbit coupling. Our own script unfolds their bands onto the host's."], "members": [{"member": "1.56% of the Ti sites (4.6×10²⁰ cm⁻³)", "r²SCAN": 2.0, "TASK": 2.0, "LAK": 2.0}, {"member": "3.12% of the Ti sites (9.1×10²⁰ cm⁻³)", "note": "In r²SCAN, TASK and LAK its effect on the Fermi level is uncertain.", "r²SCAN": 2.0, "TASK": 2.0, "LAK": 2.0}, {"member": "6.25% of the Ti sites (1.8×10²¹ cm⁻³)", "note": "In r²SCAN, TASK and LAK it has a moment. In r²SCAN its effect on the Fermi level is uncertain. In LAK a band edge isn't well defined.", "r²SCAN": 2.0, "TASK": 2.0, "LAK": 2.0}], "agreement": {"margin": 0.15, "all methods": {"on_each_member's_sign": {"agree": 3, "disagree": 0}, "on_each_pair's_order": {"agree": 0, "disagree": 0, "too_close_to_tell": 3}}, "TASK against r²SCAN": {"on_each_member's_sign": {"agree": 3, "disagree": 0}, "on_each_pair's_order": {"agree": 0, "disagree": 0, "too_close_to_tell": 3}, "mean_difference": 0.0, "mean_absolute_difference_as_percent_of_the_mean_size": 0.0, "mean_absolute_difference_in_changes_between_members_as_percent_of_their_mean_size": null}, "LAK against r²SCAN": {"on_each_member's_sign": {"agree": 3, "disagree": 0}, "on_each_pair's_order": {"agree": 0, "disagree": 0, "too_close_to_tell": 3}, "mean_difference": 0.0, "mean_absolute_difference_as_percent_of_the_mean_size": 0.0, "mean_absolute_difference_in_changes_between_members_as_percent_of_their_mean_size": null}}}, {"quantity": "the change in the gap between the host's band edges, at the undoped lattice, in eV", "methods_and_checks": ["Plane-wave PAW calculations in VASP 6.6.1 (our patched build) of ordered supercells with the undoped lattice, on r²SCAN's structures (with rVV10 in a layered host), with no spin–orbit coupling. Our own script unfolds their bands onto the host's. None of these functionals has the carriers' dynamical screening, which narrows a real doped crystal's gap, and only the hybrid has part of their exchange. The gap's narrowing by carriers missed our check: for Si in β-Ga₂O₃ and Zn in GaAs, HSE06 gave only about 12% of that inferred from measurements, and the meta-GGAs about 5%. For 11 isovalent dopants in tetrahedral hosts and In₂O₃, HSE06's change of gap, with the lattice free, always had the measured sign, and a median error of 0.02 eV, or 18% (15 to 34% in the meta-GGAs). It missed our check on the differences between one host's dopants. The array's shape matters. For 147 dopants in two shapes of cell, scaled to one concentration, r²SCAN's change of gap differed by a median of 0.012 eV (28% of it), and for one in ten by over 0.04 eV, or more than its own size. The edges are the host's own, at 0.86 of the way from Γ to X and at Γ, and each is the mean of any states that the dopant splits, at one k-point of the cell. Its own states, a split-off one or another valley may lie further into the gap."], "members": [{"member": "1.56% of the Ti sites (4.6×10²⁰ cm⁻³)", "r²SCAN": 0.04, "TASK": 0.053, "LAK": 0.039}, {"member": "3.12% of the Ti sites (9.1×10²⁰ cm⁻³)", "note": "In r²SCAN, TASK and LAK its effect on the Fermi level is uncertain.", "r²SCAN": 0.071, "TASK": 0.091, "LAK": 0.058}, {"member": "6.25% of the Ti sites (1.8×10²¹ cm⁻³)", "note": "In r²SCAN, TASK and LAK it has a moment. In r²SCAN its effect on the Fermi level is uncertain. In LAK a band edge isn't well defined.", "r²SCAN": 0.045, "TASK": 0.024}], "agreement": {"margin": 0.01, "all methods": {"on_each_member's_sign": {"agree": 3, "disagree": 0}, "on_each_pair's_order": {"agree": 2, "disagree": 0, "too_close_to_tell": 1}}, "TASK against r²SCAN": {"on_each_member's_sign": {"agree": 3, "disagree": 0}, "on_each_pair's_order": {"agree": 2, "disagree": 0, "too_close_to_tell": 1}, "mean_difference": 0.004, "mean_absolute_difference_as_percent_of_the_mean_size": 34.6, "mean_absolute_difference_in_changes_between_members_as_percent_of_their_mean_size": 132.3}, "LAK against r²SCAN": {"on_each_member's_sign": {"agree": 2, "disagree": 0}, "on_each_pair's_order": {"agree": 1, "disagree": 0}, "mean_difference": -0.007, "mean_absolute_difference_as_percent_of_the_mean_size": 12.6, "mean_absolute_difference_in_changes_between_members_as_percent_of_their_mean_size": 38.7}}}, {"quantity": "the change in the gap once the lattice is free, in eV", "methods_and_checks": ["Plane-wave PAW calculations in VASP 6.6.1 (our patched build) of ordered supercells with the undoped lattice, on r²SCAN's structures (with rVV10 in a layered host), with no spin–orbit coupling. Our own script unfolds their bands onto the host's. None of these functionals has the carriers' dynamical screening, which narrows a real doped crystal's gap, and only the hybrid has part of their exchange. The gap's narrowing by carriers missed our check: for Si in β-Ga₂O₃ and Zn in GaAs, HSE06 gave only about 12% of that inferred from measurements, and the meta-GGAs about 5%. For 11 isovalent dopants in tetrahedral hosts and In₂O₃, HSE06's change of gap, with the lattice free, always had the measured sign, and a median error of 0.02 eV, or 18% (15 to 34% in the meta-GGAs). It missed our check on the differences between one host's dopants. The array's shape matters. For 147 dopants in two shapes of cell, scaled to one concentration, r²SCAN's change of gap differed by a median of 0.012 eV (28% of it), and for one in ten by over 0.04 eV, or more than its own size. The edges are the host's own, at 0.86 of the way from Γ to X and at Γ, and each is the mean of any states that the dopant splits, at one k-point of the cell. Its own states, a split-off one or another valley may lie further into the gap. To that is added the undoped host's change of gap, in r²SCAN, under the strain that would free the doped cell."], "members": [{"member": "1.56% of the Ti sites (4.6×10²⁰ cm⁻³)", "r²SCAN": 0.022, "TASK": 0.034, "LAK": 0.021}, {"member": "3.12% of the Ti sites (9.1×10²⁰ cm⁻³)", "note": "In r²SCAN, TASK and LAK its effect on the Fermi level is uncertain.", "r²SCAN": 0.038, "TASK": 0.058, "LAK": 0.025}, {"member": "6.25% of the Ti sites (1.8×10²¹ cm⁻³)", "note": "In r²SCAN, TASK and LAK it has a moment. In r²SCAN its effect on the Fermi level is uncertain. In LAK a band edge isn't well defined.", "r²SCAN": -0.01, "TASK": -0.031}], "agreement": {"margin": 0.01, "all methods": {"on_each_member's_sign": {"agree": 2, "disagree": 0, "too_close_to_tell": 1}, "on_each_pair's_order": {"agree": 2, "disagree": 0, "too_close_to_tell": 1}}, "TASK against r²SCAN": {"on_each_member's_sign": {"agree": 2, "disagree": 0, "too_close_to_tell": 1}, "on_each_pair's_order": {"agree": 3, "disagree": 0}, "mean_difference": 0.00367, "mean_absolute_difference_as_percent_of_the_mean_size": 75.7, "mean_absolute_difference_in_changes_between_members_as_percent_of_their_mean_size": 85.4}, "LAK against r²SCAN": {"on_each_member's_sign": {"agree": 2, "disagree": 0}, "on_each_pair's_order": {"agree": 0, "disagree": 0, "too_close_to_tell": 1}, "mean_difference": -0.007, "mean_absolute_difference_as_percent_of_the_mean_size": 23.3, "mean_absolute_difference_in_changes_between_members_as_percent_of_their_mean_size": 75.0}}}, {"quantity": "the Fermi level's depth into the conduction band, in eV", "methods_and_checks": ["Plane-wave PAW calculations in VASP 6.6.1 (our patched build) of ordered supercells with the undoped lattice, on r²SCAN's structures (with rVV10 in a layered host), with no spin–orbit coupling. Our own script unfolds their bands onto the host's. The rise of the absorption edge, or of the Fermi level over the valence edge, missed our check: for 10 donors in oxides and GaN, HSE06's was always above the measured one, by a median of 0.24 eV, or 82%, and the meta-GGAs' by 0.23 to 0.29 eV. It had the right order in 39 of the 41 pairs of one lab's samples that differ by over 0.05 eV. Between two shapes of cell, for 120 donors and acceptors in r²SCAN, the dopant's effect on the Fermi level differed by a median of 0.006 eV (2% of its depth), and for one in ten by over 0.04 eV (9%). Its effect on the mass differed by under 4% of the mass for nine in ten."], "members": [{"member": "1.56% of the Ti sites (4.6×10²⁰ cm⁻³)", "TASK": 0.293, "LAK": 0.297}, {"member": "3.12% of the Ti sites (9.1×10²⁰ cm⁻³)", "note": "In r²SCAN, TASK and LAK its effect on the Fermi level is uncertain.", "TASK": 0.44, "LAK": 0.453}, {"member": "6.25% of the Ti sites (1.8×10²¹ cm⁻³)", "note": "In r²SCAN, TASK and LAK it has a moment. In r²SCAN its effect on the Fermi level is uncertain. In LAK a band edge isn't well defined."}]}, {"quantity": "the electrons' optical mass, in free electron masses", "methods_and_checks": ["Plane-wave PAW calculations in VASP 6.6.1 (our patched build) of ordered supercells with the undoped lattice, on r²SCAN's structures (with rVV10 in a layered host), with no spin–orbit coupling. Our own script unfolds their bands onto the host's. The masses missed our check against measured plasma energies: for 10 pairs of host and dopant, HSE06's median error was 32%, and the meta-GGAs' 19 to 34%. In HSE06, Mo in In₂O₃ got no mass, and counts as a miss. P in Ge was within 1%, Sn in In₂O₃ about 10% too light, C in GaAs 45% too heavy, and Nb in SrTiO₃ 65% too light. Two labs' masses for Al in ZnO themselves differ by a factor of 1.8. Between two shapes of cell, for 120 donors and acceptors in r²SCAN, the dopant's effect on the Fermi level differed by a median of 0.006 eV (2% of its depth), and for one in ten by over 0.04 eV (9%). Its effect on the mass differed by under 4% of the mass for nine in ten."], "members": [{"member": "1.56% of the Ti sites (4.6×10²⁰ cm⁻³)", "r²SCAN": 0.889, "TASK": 0.923, "LAK": 0.918}, {"member": "3.12% of the Ti sites (9.1×10²⁰ cm⁻³)", "note": "In r²SCAN, TASK and LAK its effect on the Fermi level is uncertain.", "r²SCAN": 1.15, "TASK": 1.14, "LAK": 1.14}, {"member": "6.25% of the Ti sites (1.8×10²¹ cm⁻³)", "note": "In r²SCAN, TASK and LAK it has a moment. In r²SCAN its effect on the Fermi level is uncertain. In LAK a band edge isn't well defined.", "r²SCAN": 1.49}], "agreement": {"margin": 0.1, "all methods": {"on_each_member's_sign": {"agree": 2, "disagree": 0}, "on_each_pair's_order": {"agree": 1, "disagree": 0}}, "TASK against r²SCAN": {"on_each_member's_sign": {"agree": 2, "disagree": 0}, "on_each_pair's_order": {"agree": 1, "disagree": 0}, "mean_difference": 0.012, "mean_absolute_difference_as_percent_of_the_mean_size": 2.2, "mean_absolute_difference_in_changes_between_members_as_percent_of_their_mean_size": 16.9}, "LAK against r²SCAN": {"on_each_member's_sign": {"agree": 2, "disagree": 0}, "on_each_pair's_order": {"agree": 1, "disagree": 0}, "mean_difference": 0.0095, "mean_absolute_difference_as_percent_of_the_mean_size": 1.9, "mean_absolute_difference_in_changes_between_members_as_percent_of_their_mean_size": 14.9}}}, {"quantity": "the electrons' optical mass over that of the undoped host's rigid bands with as many, less one, in %", "methods_and_checks": ["Plane-wave PAW calculations in VASP 6.6.1 (our patched build) of ordered supercells with the undoped lattice, on r²SCAN's structures (with rVV10 in a layered host), with no spin–orbit coupling. Our own script unfolds their bands onto the host's. Between two shapes of cell, for 120 donors and acceptors in r²SCAN, the dopant's effect on the Fermi level differed by a median of 0.006 eV (2% of its depth), and for one in ten by over 0.04 eV (9%). Its effect on the mass differed by under 4% of the mass for nine in ten."], "members": [{"member": "1.56% of the Ti sites (4.6×10²⁰ cm⁻³)", "r²SCAN": 2.0, "TASK": 1.0, "LAK": 2.0}, {"member": "3.12% of the Ti sites (9.1×10²⁰ cm⁻³)", "note": "In r²SCAN, TASK and LAK its effect on the Fermi level is uncertain.", "r²SCAN": 4.0, "TASK": 1.0, "LAK": 0.0}, {"member": "6.25% of the Ti sites (1.8×10²¹ cm⁻³)", "note": "In r²SCAN, TASK and LAK it has a moment. In r²SCAN its effect on the Fermi level is uncertain. In LAK a band edge isn't well defined.", "r²SCAN": 1.0}], "agreement": {"margin": 8.0, "all methods": {"on_each_member's_sign": {"agree": 0, "disagree": 0, "too_close_to_tell": 2}, "on_each_pair's_order": {"agree": 0, "disagree": 0, "too_close_to_tell": 1}}, "TASK against r²SCAN": {"on_each_member's_sign": {"agree": 0, "disagree": 0, "too_close_to_tell": 2}, "on_each_pair's_order": {"agree": 0, "disagree": 0, "too_close_to_tell": 1}, "mean_difference": -2.0, "mean_absolute_difference_as_percent_of_the_mean_size": null, "mean_absolute_difference_in_changes_between_members_as_percent_of_their_mean_size": null}, "LAK against r²SCAN": {"on_each_member's_sign": {"agree": 0, "disagree": 0, "too_close_to_tell": 2}, "on_each_pair's_order": {"agree": 0, "disagree": 0, "too_close_to_tell": 1}, "mean_difference": -2.0, "mean_absolute_difference_as_percent_of_the_mean_size": null, "mean_absolute_difference_in_changes_between_members_as_percent_of_their_mean_size": null}}}, {"quantity": "the lattice's mean linear strain over the dopants' density, in Å³", "methods_and_checks": ["r²SCAN in VASP 6.6.1 (our patched build): the stress of an ordered supercell, relaxed at the undoped lattice, over the host's stiffness. Against measured lattices, for 17 dopants in Si, Ge, diamond, GaAs, GaSb and two oxides, the median error in the strain over the dopants' density was 0.25 Å³, or 9%, with every sign right, which passed our check. In those oxides, Nb's in SrTiO₃ was 1% too large, and Sn's in In₂O₃ 37% too small. It has no layered host."], "members": [{"member": "1.56% of the Ti sites (4.6×10²⁰ cm⁻³)", "r²SCAN": 1.17}, {"member": "3.12% of the Ti sites (9.1×10²⁰ cm⁻³)", "note": "In r²SCAN, TASK and LAK its effect on the Fermi level is uncertain.", "r²SCAN": 1.22}, {"member": "6.25% of the Ti sites (1.8×10²¹ cm⁻³)", "note": "In r²SCAN, TASK and LAK it has a moment. In r²SCAN its effect on the Fermi level is uncertain. In LAK a band edge isn't well defined.", "r²SCAN": 1.33}]}]}